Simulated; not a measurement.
{"formula": "Ba5Bi2OS", "space_group": "P4/mmm", "property": "lattice thermal conductivity", "of": {"temperature_K": 300}, "method": {"name": "harmonic phonons by finite displacements in r²SCAN+rVV10", "program": "Our DFT code for the forces and phonopy 4.13 for the interpolation, with our own scripts for the force constants and sums", "known_error": "In our tests of r²SCAN, 11 of 136 crystals with a measured structure had an imaginary mode, and in 7 crystals whose lowest mode was at 20i to 73i cm⁻¹, VASP's lay within 9 cm⁻¹ of it."}, "notes": ["The vibrations are calculated without spin–orbit coupling, which can shift them with such heavy atoms.", "The remaining notes are on the crystal's structure and ground state.", "The ground state's two gaps alone don't show whether spin–orbit coupling has inverted the bands.", "Without spin–orbit coupling, the gap in r²SCAN+rVV10 of a compound of Pb, Bi or Po can be far wider than the real one, as it is in PbTe and Bi₂Te₃.", "With spin–orbit coupling a gap in r²SCAN+rVV10 is usually too narrow, unless the bands are inverted, so it needn't be nearer the real one than the gap without."], "caution": "Some of these results are doubtful; see the notes after them.", "structure": {"cell": {"a": 5.168, "c": 12.419}, "sites": [["Ba", "1a", 0, 0, 0], ["Ba", "2e", 0, 0.5, 0.5], ["Ba", "2h", 0.5, 0.5, 0.2436], ["Bi", "2g", 0, 0, 0.2889], ["O", "1d", 0.5, 0.5, 0.5], ["S", "1c", 0.5, 0.5, 0]], "relaxed_in": "r²SCAN+rVV10", "starting_structure": "a calculated one from the Alexandria database"}, "values": {"conductivity_W_per_m_K": null}, "ground_state": {"method": "r²SCAN+rVV10", "program": "our DFT code", "energy_above_hull_meV_per_atom": 73, "magnetic_order": "none"}, "notes_on_the_results": {"notes": ["No conductivity was calculated, since the Boltzmann equation needs every phonon to be real.", "There are imaginary modes at 6 of the 6 wavevectors that were calculated. The lowest calculated mode is 77i cm⁻¹ at Γ. It has 70% of its kinetic energy on O and 30% on Ba, and moves the atoms mostly along c. O moves furthest. So the crystal would distort at 0 K, unless zero-point motion prevents it. Heat can make such a structure stable, which harmonic phonons can't show."]}, "run_times": {"this_property": ["Our DFT code, r²SCAN+rVV10 single point (9 atoms, 256 k-points): 33 s on 4 vCPUs (Intel Xeon).", "Our DFT code, r²SCAN+rVV10 single point, 33 runs: from 32 s (9 atoms, 256 k-points) to 2.7 min (18 atoms, 128 k-points) on 16 vCPUs, summing to 36 min.", "Our DFT code, r²SCAN DFPT permittivity and Born charges with their ground state (9 atoms, 147 k-points, 1,176-point k-mesh for the density and further k-points of its own for the field's response): 3.2 min on 16 vCPUs (Intel Xeon).", "phonopy, phonon spectrum and thermal properties from given force constants (9 atoms): 2 s on 4 vCPUs (AMD EPYC).", "phonopy, phonon density of states from given force constants (9 atoms): 2 s on 4 vCPUs (AMD EPYC).", "Together these used 10 vCPU-hours."]}}